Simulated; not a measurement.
{"formula": "Mg4Mo2O9", "space_group": "C2/c", "property": "dielectric response", "method": {"name": "r²SCAN+U (U = 2.7 eV on Mo) finite displacements for the vibrations and the Born charges, by forces and Berry phases, and HSE06 perturbation theory for the electronic permittivity, at 0 K, in its magnetic order", "program": "dft", "known_error": "In our tests of this method on magnetic insulators in which HSE06 gave a value, most of them with a U, the electronic permittivity was typically 5% from the measured one (12 crystals, whose mean errors reached 10%), and the static one typically 7% (15, many measured at room temperature, whose mean errors reached 21%), but no tested crystal had a moment on a 4d or 5d metal."}, "notes": ["Perturbation theory here doesn't take r²SCAN with spin, so the electronic permittivity is HSE06's, on the same structure.", "The indices and the reflectance, at normal incidence, hold well below the gap and above the vibrations, and the polarisability is by Clausius and Mossotti's relation. A single permittivity is a mean over directions, and the single index and the reflectance follow from the mean electronic permittivity. The principal indices are listed lowest first, and the birefringence is their spread.", "Tensors have x along a and y in the plane of a and b, and a Born tensor is that of the atom at its site's listed position, with a row for each direction of the field. An element's sites are numbered in the structure's order.", "The listed frequencies are harmonic, at Γ and transverse, with each degenerate set given once. Stability away from Γ wasn't calculated.", "The remaining notes are on the crystal's structure and ground state.", "The gap in r²SCAN+U may be too narrow, but a U on Mo or W can also open a gap in a crystal that is really a metal.", "r²SCAN+U can choose the wrong magnetic order, or give one to a crystal that really has none.", "A U can give moments to a compound with one d electron that really has none, as it does the metal SrVO₃, and VO₂, whose ions really pair."], "caution": "Some of these results are doubtful; see the notes after them.", "structure": {"cell": {"a": 8.921, "b": 5.126, "c": 13.959, "beta": 90.92}, "sites": [["Mg", "8f", 0.1617, 0.0063, 0.4821], ["Mg", "8f", 0.1657, 0.0009, 0.6895], ["Mo", "8f", 0.0011, 0.4944, 0.644], ["O", "4e", 0, 0.7945, 0.25], ["O", "8f", 0.0233, 0.1686, 0.082], ["O", "8f", 0.1429, 0.3561, 0.2488], ["O", "8f", 0.1661, 0.3187, 0.5863], ["O", "8f", 0.1669, 0.3619, 0.9134]], "relaxed_in": "r²SCAN+U (U = 2.7 eV on Mo)", "starting_structure": "a calculated one from the Alexandria database"}, "values": {"static_permittivity": 14.3, "electronic_permittivity": 4.06, "ionic_permittivity": 10.2, "refractive_index": 2.01, "principal_refractive_indices": [1.981, 2.009, 2.053], "birefringence": 0.073, "reflectance_below_the_gap": 0.113, "electronic_polarisability_Å3_per_formula_unit": 19.2, "static_permittivity_tensor": [[15.7, 0, -0.4], [0, 11.9, 0], [-0.4, 0, 15.3]], "electronic_permittivity_tensor": [[4.05, 0, -0.04], [0, 3.92, 0], [-0.04, 0, 4.21]], "born_charges_e": [{"site": "Mg1", "mean": 2.6, "tensor": [[2.45, 0.09, 0.02], [-0.06, 2.41, 0.1], [0.08, 0.06, 2.94]]}, {"site": "Mg2", "mean": 2.08, "tensor": [[2.43, 0, -0.01], [-0.04, 2.39, 0.02], [0.06, 0.07, 1.41]]}, {"site": "Mo", "mean": 4.98, "tensor": [[5.32, 0.38, 0.03], [0.27, 4.65, 0.01], [0.08, 0.06, 4.96]]}, {"site": "O1", "mean": -2.0, "tensor": [[-1.26, 0, 0.23], [0, -2.51, 0], [0.35, 0, -2.23]]}, {"site": "O2", "mean": -2.2, "tensor": [[-1.41, 0.28, -0.1], [0.29, -3.1, -0.77], [-0.02, -1.0, -2.08]]}, {"site": "O3", "mean": -2.07, "tensor": [[-2.32, 0.6, -0.11], [0.61, -1.62, 0], [-0.31, 0.08, -2.26]]}, {"site": "O4", "mean": -2.2, "tensor": [[-2.63, 1.01, 0.85], [0.8, -1.93, -0.5], [0.89, -0.45, -2.05]]}, {"site": "O5", "mean": -2.18, "tensor": [[-3.21, 0.7, -0.8], [0.73, -1.55, 0.45], [-0.96, 0.61, -1.79]]}], "infrared_active_frequencies_cm-1": [80, 86, 196, 206, 213, 214, 227, 247, 250, 268, 288, 302, 303, 308, 325, 334, 335, 340, 351, 369, 371, 372, 379, 402, 404, 411, 439, 440, 446, 469, 485, 498, 563, 573, 575, 581, 591, 613, 632, 642, 736, 787], "permittivity_that_each_adds": [1.01, 0.0, 0.02, 0.05, 0.06, 0.2, 0.02, 0.06, 0.1, 2.44, 0.32, 0.79, 0.25, 0.3, 0.06, 0.22, 0.25, 0.03, 0.05, 0.0, 0.22, 0.16, 0.26, 0.3, 0.11, 0.11, 0.4, 0.05, 0.23, 0.34, 0.37, 0.2, 0.01, 0.01, 0.08, 0.19, 0.52, 0.03, 0.11, 0.17, 0.13, 0.01], "other_optical_frequencies_cm-1": [95, 95, 144, 145, 160, 205, 217, 228, 243, 247, 266, 267, 270, 285, 295, 306, 311, 321, 326, 334, 351, 356, 366, 372, 375, 379, 401, 415, 418, 426, 429, 459, 464, 477, 491, 563, 573, 606, 638, 643, 658, 666, 674, 809, 810], "highest_polar_longitudinal_frequency_cm-1": 843}, "ground_state": {"method": "r²SCAN+U", "program": "dft", "energy_above_hull_meV_per_atom": 41, "magnetic_order": "ferromagnetic"}, "notes_on_the_results": {"notes": ["Of the 10.2 that the ions add to the mean permittivity, 2.44 comes from the vibration at 268 cm⁻¹ (kinetic energy 73% O and 22% Mg) and 1.01 from that at 80 cm⁻¹ (39% Mo, 38% O and 23% Mg). The polar vibrations' mean frequency, weighted by what each adds and taken over inverse squares, is 205 cm⁻¹.", "The lowest optical vibration's kinetic energy is 39% Mo, 38% O and 23% Mg, and the highest one's 91% O.", "Where the gap without exact exchange is narrow or closed, as it is here, HSE06's electronic permittivity can be far off.", "The structure's symmetry forbids piezoelectricity.", "For comparison, the crystal was relaxed again and calculated wholly in PBEsol, with a U of 4.38 eV on Mo. Its volume there is the same. That gives a mean electronic permittivity of 4.59 and a static one of 14.9, with the lowest vibration at 80 cm⁻¹. That relaxation, and any run in PBEsol with phonons or Berry phases, count in this record's times, but not in its values.", "The remaining notes are on the crystal's structure and ground state.", "A U works against bonds between atoms of Mo or W, and favours moments in their place: in our tests with r²SCAN, it removed the pairs of MoO₂'s measured structure, and took the real La₂Mo₂O₇ from 9 to 67 meV per atom above the hull. Here such atoms have moments and lie near enough to bond, so those moments, the structure and any gap may be false, and the crystal may seem more stable than it is."]}, "run_times": {"this_property": ["r²SCAN+U finite-difference Γ-point phonons with their ground state (30 atoms, 48 k-points, spin-polarised): 54 min on 16 vCPUs (AMD EPYC).", "r²SCAN+U single point with Berry-phase polarisation, 46 runs (30 atoms, 108 k-points, spin-polarised): 2.2 to 6.4 min each on 16 vCPUs (AMD EPYC), summing to 3.7 h.", "HSE06 single point (30 atoms, 16 k-points, spin-polarised): 3.7 min on 16 vCPUs (AMD EPYC).", "HSE06 DFPT permittivity and Born charges with their ground state (30 atoms, 16 k-points, spin-polarised): 40 min on 32 vCPUs (AMD EPYC).", "PBEsol+U single point, 2 runs (30 atoms, 30 k-points, spin-polarised): 20 to 26 s each on 4 vCPUs (AMD EPYC).", "PBEsol+U search for the lowest filling of the orbitals (30 atoms, 9 k-points, spin-polarised, light settings): 1.9 min on 4 vCPUs (AMD EPYC).", "PBEsol+U relaxation, 2 runs (30 atoms, spin-polarised): 27 s (120 k-points, 2 steps) and 28 s (30 k-points, 10 steps) on 16 vCPUs (AMD EPYC).", "PBEsol+U single point with band energies, 2 runs (30 atoms, 120 k-points, spin-polarised): 37 s (bands at 78 k-points) and 43 s (bands at 65 k-points) on 16 vCPUs (AMD EPYC).", "PBEsol+U DFPT Γ-point phonons, permittivity and Born charges with their ground state (30 atoms, 48 k-points, 96-point k-mesh for the field's response in a reduced basis, spin-polarised): 38 min on 16 vCPUs (AMD EPYC).", "Together these used 106 vCPU-hours."]}}